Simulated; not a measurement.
{"fragment": "Cu(dmap)2", "formula": "CuC10H24N2O2", "covered_by": "Cu*, 40 in the cell, or 21.9 a nm²", "abbreviations": {"dmap": "1-dimethylamino-2-propoxide, C5H12NO"}, "face": "θ-CuAl₂(001)", "about": "Part of a network of reactions for the thermal atomic layer deposition of CuAl2 on itself. The slab was cut from the crystal at rev-vdW-DF2's lattice (a = 6.044, c = 4.870 Å), and is 7.1 Å thick, with its lowest 55% of atoms held and Al outermost. In rev-vdW-DF2 it had the lowest surface energy of 29 endings of 9 low-index faces that aren't polar, each in its smallest cell, at chemical potentials midway between those of the film's equilibria with its two neighbouring solids. In rev-vdW-DF2's tests of this slab with Cl, CO and an adatom, a finer k-mesh than the energies' moved an energy of adsorption by up to 0.07 eV (5.8%), a wider cell (where the site was the same) by 0.02 eV (1.8%), and more held layers by 0.10 eV (8.0%), where the percentages are of those energies' mean size. The film is taken to be this form of the crystal, though it may grow in another, or be amorphous.", "method": "Plane-wave PAW DFT in our DFT code. rev-vdW-DF2 made the structures and vibrations, from starts that learned potentials proposed, and r²SCAN+rVV10, optB88-vdW and RPBE are single points on those structures. optB88-vdW is close kin to rev-vdW-DF2, so their agreement shows little. RPBE has no dispersion, so it binds large fragments too weakly, to the slab and to each other. A star marks what is adsorbed. Energies are electronic, with no zero-point energy unless they say so. PET-MAD ran with D3 dispersion. The slab is Al80Cu30, with its lowest 60 atoms held, in a cell of 1.83 nm² by 27.5 Å, with a dipole correction. Its k-mesh is 2×2 shifted for structures and 3×3 for energies, which are extrapolated from a Gaussian smearing of 0.2 eV. Each energy had a search for lower electronic states. rev-vdW-DF2's also tested for a magnet, and the other methods have spin only where it found one. In a bond or a structure the slab's atoms are marked (s) and the layer's (l), and z is from the slab's highest atom under the layer alone. Atoms count as bonded within 1.22 times the sum of their covalent radii plus 0.1 Å, and hollows of different stacking aren't told apart. Wavenumbers are with the slab held still, so by the reduced mass the stretch of a bond to one of its atoms is too low, by up to about half where that atom is much the lighter. The layer is held still too, so the stretch of a heavy atom's bond to one of its light atoms can be several times too low. The layer serves as the surface. Its atoms stay near their places in the lowest arrangement found in which all touch the slab, and none of the slab's moves by over about 1.8 Å. Each energy is taken against that layer alone. Whatever the equation names is added to the whole layer. Whether such a layer would form, or last at a process's temperature, isn't tested here.", "the_layer_alone_in_rev-vdW-DF2": {"copies_by_their_bonds": {"Cu to 1 Al": 15, "Cu to 4 Al": 12, "Cu to 6 Al and 2 Cu": 3, "Cu to 2 Al": 3, "Cu to 3 Al and 1 Cu": 2, "Cu to 3 Al": 2, "Cu to 7 Al and 2 Cu": 1, "Cu to 6 Al and 1 Cu": 1, "Cu to 6 Al": 1}, "contacts_of_bonding_length_between_copies": {"Cu–Cu": 100}, "it_rebuilds_the_face": "It moves atoms of the slab by up to about 1.6 Å."}, "known_errors": ["Against 9 binding energies of H, O and small molecules on Ru, Rh and Ir, derived from measurements, the mean absolute error was 0.33 eV (29% of the mean size) in rev-vdW-DF2, 0.49 (43%) in r²SCAN+rVV10, 0.33 (29%) in optB88-vdW and 0.29 (25%) in RPBE. In rev-vdW-DF2, all of them were too strong. RPBE's error is mostly that of NH₃ and two alkanes, which it binds too weakly or not at all. In rev-vdW-DF2, 7 differences between them of over 0.2 eV (0.61 on average) were 25% off, and 100% had the right sign. So rev-vdW-DF2 missed our pass mark (0.2 eV and 25%, with differences under 50% off and 85% right in sign). Trends between faces are barely tested. No measured case had a halogen, a precursor or a large ligand, or was on Mo or a compound.", "In all 26 whole reactions that were checked against tabulated enthalpies (of metal halides, carbonyls and RuO₄), all four methods put the way from the gaseous precursor to the film too far uphill, by a mean 1.6 to 1.9 eV a molecule (47% to 57% of the mean size). Their spread doesn't show this error, and how it's shared among the steps is unknown.", "That check is of clean faces. Among spectators only two values were checked, water's binding among O on Ru and CO's barrier to burning among O on Rh (with 0.44 of a layer, against the measured 0.5), and the mean absolute error was 0.18 eV (20% of the mean size) in rev-vdW-DF2, 0.33 (37%) in r²SCAN+rVV10, 0.18 (21%) in optB88-vdW and 0.27 (30%) in RPBE. These are too few for a pass.", "A lower arrangement may exist. A fragment that is no step's reactant has seldom had such a start.", "Of 161 random states and tops on covered faces, a search twice as long from another seed found one lower by over 0.1 eV for 29 (18%), by 1.12 eV at most, and only a higher one for 25. It found one for 1 of the 2 that had none.", "In 14 random cases with no spin in the narrower cells, VASP's r²SCAN+rVV10 gave the saddles' heights over their two ends within 0.008 eV of this program's on average (1.0% of their mean size), and 0.04 eV at worst."], "search": "The learned potential PET-MAD relaxed 112 starts, and then 96 changes to the lowest. The starts brought the free molecule down onto the layer, and as that could bond its centre to the surface, 72 more were docked. Another learned potential relaxed the lowest again, with more starts. DFT relaxed 4 of the proposed structures.", "reaction": "Cu(dmap)2(g) → Cu(dmap)2*", "its_energy_eV": {"covered": {"rev-vdW-DF2": -4.19, "r²SCAN+rVV10": -4.79, "optB88-vdW": -4.38, "RPBE": -1.82, "range": "2.97 eV, 78% of their mean size (0.60 eV without RPBE)", "signs": "agree"}, "clean": {"rev-vdW-DF2": -4.84, "r²SCAN+rVV10": -5.05, "optB88-vdW": -5.02, "RPBE": -2.65}}, "rise_from_the_clean_face_eV": {"rev-vdW-DF2": 0.65, "r²SCAN+rVV10": 0.27, "optB88-vdW": 0.64, "RPBE": 0.82, "range": "0.55 eV, 92% of their mean size (0.38 eV without RPBE)", "signs": "agree"}, "in_rev-vdW-DF2": {"bonded": "Cu to 5 Cu; O to 2 Cu (×2); N to 1 Cu", "bonded_on_the_clean_face": "Cu to 4 Al and 1 Cu; O to 1 Al; N to 1 Al; O to 2 Al", "bonds_to_the_slab_Å": {"Cu1–Cu(l)": [2.41, 2.5, 2.57, 2.68, 2.7], "O8–Cu(l)": [1.96, 1.98], "O27–Cu(l)": [2.02, 2.02], "N31–Cu(l)": [2.09]}, "own_bonds_Å": {"C2–C6": 1.53, "C6–O8": 1.42, "C6–C9": 1.54, "Cu1–N12": 2.09, "C9–N12": 1.49, "N12–C13": 1.48, "N12–C17": 1.48, "C21–C25": 1.52, "C25–O27": 1.43, "C25–C28": 1.53, "C28–N31": 1.49, "N31–C32": 1.48, "N31–C36": 1.48}, "bader_charge_e": -0.74, "bader_charges_e": {"Cu1": 0.3, "C2": 0.01, "C6": 0.55, "O8": -1.08, "C9": 0.28, "N12": -0.93, "C13": 0.3, "C17": 0.29, "C21": 0.02, "C25": 0.5, "O27": -1.08, "C28": 0.29, "N31": -0.94, "C32": 0.29, "C36": 0.29}, "work_function_eV": {"the_layer_alone": 4.74, "with_it": 3.51}, "wavenumbers_cm-1": "46 52 55 69 76 88 90 114 120 124 132 163 172 181 187 194 213 222 233 238 252 268 282 288 304 309 310 337 348 389 421 440 444 452 465 491 521 538 553 814 828 840 847 893 903 907 919 979 986 999 1012 1042 1053 1067 1076 1082 1085 1108 1111 1144 1156 1165 1168 1219 1224 1264 1267 1291 1298 1308 1313 1343 1348 1357 1359 1386 1387 1403 1407 1417 1423 1424 1425 1428 1430 1433 1434 1436 1440 1442 1447 1448 1459 2838 2847 2862 2868 2879 2882 2887 2889 2917 2929 2932 2984 2987 2988 2989 2991 2997 3004 3005 3011 3027 3027 3029 3061", "structure_Å": "Cu1 0.00 0.00 3.44; C2 -4.52 1.37 4.92; H3 -4.66 1.95 5.84; H4 -5.44 0.80 4.72; H5 -4.36 2.07 4.08; C6 -3.33 0.41 5.03; H7 -3.53 -0.27 5.89; O8 -3.18 -0.40 3.88; C9 -2.06 1.22 5.32; H10 -2.19 1.69 6.32; H11 -1.97 2.03 4.58; N12 -0.77 0.47 5.32; C13 -0.88 -0.74 6.15; H14 -1.58 -1.44 5.68; H15 0.11 -1.21 6.22; H16 -1.23 -0.49 7.17; C17 0.27 1.37 5.88; H18 1.25 0.86 5.85; H19 0.34 2.27 5.26; H20 0.04 1.65 6.92; C21 2.83 -2.15 5.49; H22 2.24 -1.60 6.24; H23 3.52 -2.82 6.03; H24 3.42 -1.43 4.92; C25 1.94 -2.95 4.55; H26 2.59 -3.53 3.86; O27 1.14 -2.06 3.75; C28 1.02 -3.94 5.28; H29 1.36 -4.11 6.32; H30 0.01 -3.49 5.33; N31 0.90 -5.25 4.60; C32 -0.26 -5.98 5.17; H33 -0.14 -6.09 6.27; H34 -1.18 -5.42 4.96; H35 -0.33 -6.97 4.71; C36 2.13 -6.05 4.85; H37 2.27 -6.19 5.94; H38 3.00 -5.54 4.43; H39 2.03 -7.03 4.36; Cu(l) -2.22 0.28 2.31; Cu(l) -0.43 2.00 1.88; Cu(l) -0.02 -0.37 1.05; Cu(l) 1.89 1.24 1.98; Cu(l) 2.09 -1.18 2.20; Cu(l) -4.46 -1.14 2.57; Cu(l) -0.11 -2.60 2.25; Cu(l) 0.63 -5.10 2.54"}, "doubts": ["Some of these results are doubtful; see the notes after them."], "notes_on_the_results": {"doubts": ["Cu(dmap)2* moves distant atoms of the slab or the layer by up to 0.91 Å, so its energy may include a change of the face itself.", "Cu(dmap)2* is 0.25 eV higher in rev-vdW-DF2 in the lowest pose found with no bond past the usual limit.", "Cu(dmap)2* on the clean face is 0.27 eV higher in rev-vdW-DF2 in the lowest pose found with no bond past the usual limit.", "The layer itself may not last. In rev-vdW-DF2 a structure of it in which one of the slab's atoms left its site lay 0.98 eV lower, and was set aside."]}, "run_times": ["a search for a fragment's layers with the learned potential PET-MAD (153 atoms): 6,309 s on 16 vCPUs (AMD EPYC).", "anneals by molecular dynamics, and relaxations with a learned potential, and not DFT (150 atoms): 49 s on one shared H100.", "relaxations with a learned potential, and not DFT, 2 runs (150 to 189 atoms): 2 to 67 s each on one shared H100.", "rev-vdW-DF2 relaxation of a slab in our DFT code, 9 runs (150 to 189 atoms): 159 to 1,280 s each on 16 vCPUs (AMD EPYC, Intel Xeon).", "a run of our DFT code that needed more memory, 3 runs (150 to 189 atoms): 331 to 640 s each on 16 vCPUs (AMD EPYC, Intel Xeon).", "rev-vdW-DF2 single point on a slab in our DFT code, with a search for lower electronic states, 3 runs (150 to 189 atoms): 396 to 615 s each on 32 vCPUs (Intel Xeon).", "a search for a fragment's poses with the learned potential PET-MAD (189 atoms): 4,950 s on 16 vCPUs (Intel Xeon).", "r²SCAN+rVV10 single point on a slab in our DFT code, with a search for lower electronic states, 2 runs (150 to 189 atoms): 415 to 515 s each on 16 vCPUs (AMD EPYC, Intel Xeon).", "optB88-vdW single point on a slab in our DFT code, with a search for lower electronic states, 2 runs (150 to 189 atoms): 139 to 248 s each on 16 vCPUs (Intel Xeon).", "RPBE single point on a slab in our DFT code, with a search for lower electronic states, 2 runs (150 to 189 atoms): 112 to 303 s each on 16 vCPUs (Intel Xeon).", "rev-vdW-DF2 single point on a slab in our DFT code, with a search for lower electronic states (150 atoms): 130 s on 16 vCPUs (Intel Xeon).", "rev-vdW-DF2 force constants of an adsorbate by finite differences in our DFT code, 7 runs (189 atoms): 1,684 to 3,205 s each on 16 vCPUs (AMD EPYC, Intel Xeon)."]}